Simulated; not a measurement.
{"formula": "RbC8", "space_group": "Fddd", "property": "relaxed structure and ground state", "method": {"name": "LAK", "program": "VASP 6.6.1", "in_general": "The crystal is relaxed with density functional theory in VASP, a plane-wave PAW code, using LAK, a meta-GGA functional, with spin. DFT starts from a learned potential's guess (PET-MAD or PET-OMat) where that lies near the starting structure, and from the starting structure too where the guess goes far. A few collinear magnetic orders are tried wherever a moment survives, and the relaxation keeps the starting symmetry unless such an order lowers it. All this is at 0 K, for perfectly ordered crystals, without zero-point energy, spin–orbit coupling, a Hubbard U or long-range dispersion forces. VASP gives the energies, forces and stresses, and our own optimiser moves the atoms and the cell, with the stress corrected for the finite cutoff."}, "values": {"volume_Å3_per_atom": 13.56, "density_g_per_cm3": 2.47, "formation_energy_eV_per_atom": -0.05, "band_gap_eV": 0.0, "magnetic_order": "none"}, "structure": {"origin_choice": 2, "cell": {"a": 4.958, "b": 8.588, "c": 22.927}, "sites": [["Rb", "8a", 0.125, 0.125, 0.125], ["C", "32h", 0.1251, 0.2917, 0], ["C", "32h", 0.125, 0.2917, 0.5011]], "relaxed_in": "LAK", "starting_structure": "a calculated one from the Alexandria database", "before_relaxation": {"space_group": "Fddd", "origin_choice": 2, "cell": {"a": 4.96, "b": 8.593, "c": 22.802}, "sites": [["Rb", "8a", 0.125, 0.125, 0.125], ["C", "32h", 0.125, 0.2916, 0], ["C", "32h", 0.1249, 0.2917, 0.501]]}}, "notes_on_the_results": {"notes": ["Relaxed RbC₈: space group Fddd, 18 atoms in the primitive cell, 13.56 Å³ per atom, 2.47 g/cm³", "Neighbours: Rb has 12 C (8 at 3.20 and 4 at 3.23 Å). C1 has 3 C at 1.43 Å and 2 Rb at 3.20 Å. C2 has 3 C at 1.43 Å and 1 Rb at 3.23 Å.", "Formation energy: −0.050 eV per atom, from bcc Rb (space group Im-3m) and graphite (space group P6_3/mmc).", "Magnetism: no moments survive from a start with parallel spins.", "Band gap (LAK): none, so it is a metal. The density of states at the Fermi level, averaged over about 0.1 eV, is 0.19 per eV per atom."]}, "run_times": {"this_calculation": ["The learned potential PET-MAD, first guess at the structure, which DFT may not use (18 atoms): 13 s on 4 vCPUs (AMD EPYC).", "VASP, LAK single point (18 atoms, 30 k-points, spin-polarised, light settings): 4.3 min on 4 vCPUs (AMD EPYC).", "VASP, LAK single point (18 atoms, 225 k-points): 3.4 min on 16 vCPUs (AMD EPYC).", "The learned potential PET-OMat, finite-difference Hessian to precondition DFT's relaxation, 2 runs (18 atoms): 10 to 11 s each on 4 vCPUs (AMD EPYC).", "VASP, LAK relaxation, 2 runs (18 atoms, 4 steps): 4.2 min (96 k-points) and 8.8 min (225 k-points) on 16 vCPUs.", "VASP, LAK single point with band energies (18 atoms, 225 k-points, bands at 96 k-points): 7.0 min on 16 vCPUs (AMD EPYC).", "Together these used 6.6 vCPU-hours."]}}